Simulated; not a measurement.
{"formula": "B2CS", "space_group": "I-42d", "property": "point defect", "of": {"defect": "Al on C's site"}, "method": {"name": "HSE06 supercell at one k-point, with the atoms held where r²SCAN left them after a search in PBEsol, and corrected for its size", "program": "VASP 6.6.1, with our DFT code for the band gap and the permittivities, and pydefect 0.10.1 for the correction"}, "notes": ["Charges from +3 to −1 were calculated, in a supercell of 96 atoms whose images lie 9.7 Å apart. There, at one mean-value k-point, away from Γ, VASP relaxed 15 defect structures with PBEsol, and then, with r²SCAN, the best at each charge that the defect held. A relaxation stops, often at its first step in the second functional, once it is predicted to gain under 4 meV more in the first or 8 meV in the second, and that gain is counted. One that runs out of steps may have up to 50 meV left. The size correction (after Kumagai and Oba) uses a static permittivity of 8.2 to 9.3 by axis.", "Each charge's spin was chosen at a k-point that splits degenerate levels, and in PBEsol unless another came close there, so a higher one may be the true one. Only the nearest neighbours are listed, so longer bonds may be left out.", "The remaining notes are on the crystal's structure and ground state.", "The gap in r²SCAN is typically 20 to 30% too narrow, by our tests."], "caution": "Some of these results are doubtful; see the notes after them.", "values": {"host_band_gap_eV": 2.22, "stable_charges": [2, 1, 0, -1], "transition_levels": [{"charges": "+2/+1", "above_valence_band_eV": 0.08, "below_conduction_band_eV": 2.14}, {"charges": "+1/0", "above_valence_band_eV": 0.66, "below_conduction_band_eV": 1.56}, {"charges": "0/-1", "above_valence_band_eV": 1.28, "below_conduction_band_eV": 0.94}]}, "structure": {"cell": {"a": 4.149, "c": 8.201}, "sites": [["B", "8d", 0.1853, 0.25, 0.125], ["C", "4a", 0, 0, 0], ["S", "4b", 0, 0, 0.5]], "relaxed_in": "r²SCAN", "starting_structure": "a calculated one from the Alexandria database"}, "ground_state": {"method": "r²SCAN", "program": "our DFT code", "energy_above_hull_meV_per_atom": 75, "magnetic_order": "none"}, "notes_on_the_results": {"notes": ["VASP then ran HSE06 on four of the defect's structures and on the perfect cell, with the atoms held. Those are the states that were stable in r²SCAN or might become so, and the hybrid hasn't tested any other charge. The valence-band top is the perfect cell's highest level, moved by r²SCAN's step from its k-point to the true top, and the gap of 2.2 eV is HSE06's by our DFT code.", "As the Fermi level rises through the gap, the defect's charge goes from +2 to +1, then 0, then −1. (+2/+1) lies 0.08 eV above the valence-band top and 2.14 eV below the conduction-band bottom. (+1/0) lies 0.66 eV above the valence-band top and 1.56 eV below the conduction-band bottom. (0/−1) lies 1.28 eV above the valence-band top and 0.94 eV below the conduction-band bottom.", "Counting from the valence-band top, the study from r²SCAN's energies, in the same gap, has (+2/+1) at 0.18 eV; (+1/0) at 0.77 eV; (0/−1) at 1.39 eV.", "At a charge of −1, it has 4 B at 1.98 Å, where C had 4 B at 1.65 Å. At a charge of 0, with one unpaired electron and 35% of the atoms' spin on one B, it has 4 B at 1.96 to 2.07 Å, where C had 4 B at 1.65 Å. At a charge of +1, with two unpaired electrons and 56% of the atoms' spin on three B and one Al, it has 4 B at 1.96 to 2.07 Å, where C had 4 B at 1.65 Å. At a charge of +2, with three unpaired electrons and 54% of the atoms' spin on one Al and four B, it has 4 B at 2.05 Å, where C had 4 B at 1.65 Å.", "That near the valence-band top, and at so high a charge, (+2/+1) may not lie in the gap at all, given the error of the correction for the cell's size."], "on_the_method": {"known_error": "Only two deep acceptors' levels were checked, which were 0.06 and 0.13 eV deeper than measured."}}, "run_times": {"this_property": ["Our DFT code, r²SCAN single point (8 atoms, 128 k-points): 4 s on 4 vCPUs (Intel Xeon).", "Our DFT code, HSE06 single point with band energies (8 atoms, 147 k-points, bands at 1 k-point): 2.6 min on 16 vCPUs (Intel Xeon).", "Our DFT code, r²SCAN single point with band energies (8 atoms, 245 k-points, bands at 4 k-points): 5 s on 4 vCPUs (Intel Xeon).", "Our DFT code, r²SCAN DFPT Γ-point phonons, permittivity and Born charges with their ground state (8 atoms, 200 k-points, 11×11×11 k-mesh for the density and further k-points of its own for the field's response): 18 s on 16 vCPUs (AMD EPYC).", "pydefect, finite-size charge corrections, 26 runs: 2 to 4 s each on 4 vCPUs, summing to 70 s.", "Its runs, timed or not, include those on the perfect crystal, and the semilocal search for the defect's structures."]}}